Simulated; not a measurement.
{"formula": "La5Au2N2", "space_group": "Ima2", "property": "orbital make-up of the electronic states", "method": {"name": "r²SCAN+rVV10, with Löwdin's projections of the states", "program": "our DFT code", "known_error": "In our tests on 61 crystals, our DFT code and VASP agreed within 0.05 eV on a centre and 1 point on a share nine times in ten, but another choice of orbitals often changes a share by 10 to 60% of itself, and typically moves a centre by 0.1 eV, or by 0.3 for an early metal's d and 0.7 for a metal's p."}, "notes": ["Our DFT code projects the states on free atoms' orbitals, made orthogonal by Löwdin's method, and our own script averages over energy, so counts and shares are approximate.", "A shell's centre is the mean energy of the middle 80% of its filled states, over all its element's atoms, and its marks are the means around their 10% and 90% points. Its count includes its share of the bonds, so a formally empty shell has one too.", "What a shell has below the lowest energy that is counted, as in the 2s bands of N, O and F, is left out, so its count can be short.", "Energies are from the Fermi level, and states are counted down to −12 eV. A shell may have gaps between its marks, so its centre is a mean and needn't be a level. Weight in a distant band can pull a mark far out, and the centre too.", "Densities of states are of both spins, and are converged to about 5%, except beside narrow peaks and in dips. Those at the Fermi level are averaged over about 0.1 eV, so beside a steep edge they take in its tail.", "The rest of the states lies in shells that aren't named, such as most elements' outer s, or in no orbital, as between the atoms. Most metals' empty p shells aren't projected on, so their neighbours' counts and shares take in part of that weight.", "The d shell of La is wide enough to take in part of the neighbours' states, so its weight in the filled states and at the Fermi level can be too high.", "The f shell of La is empty in the free atom, so its count is mixed in from other states, and its weight in the filled states and at the Fermi level depends much on the projection.", "These states are calculated without spin–orbit coupling, which would split Au 5d."], "values": {"filled_shells": {"La 5d": {"electrons_per_atom": 1.9, "centre_eV": -2.15, "lower_mark_eV": -4.8, "upper_mark_eV": -0.2}, "La 4f": {"electrons_per_atom": 0.2, "centre_eV": -2.28, "lower_mark_eV": -4.5, "upper_mark_eV": -0.3}, "Au 5d": {"electrons_per_atom": 9.5, "centre_eV": -4.92, "lower_mark_eV": -5.2, "upper_mark_eV": -4.6}, "N 2p": {"electrons_per_atom": 3.9, "centre_eV": -2.9, "lower_mark_eV": -3.7, "upper_mark_eV": -1.9}}, "states_at_the_fermi_level_per_eV_per_atom": 0.67, "mean_states_per_eV_per_atom_in_ranges_from_the_fermi_level": {"−1.5 to 0 eV": 0.52, "−0.3 to 0 eV": 0.62, "0 to 0.3 eV": 0.76, "0 to 1.5 eV": 0.78}, "shares_at_the_fermi_level_percent": {"La 5d": 67, "La 4f": 6, "Au 5d": 2, "N 2p": 2, "the rest": 22}, "states_at_the_fermi_level_per_eV_per_atom_of_its_element": {"La 5d": 0.81, "La 4f": 0.07, "Au 5d": 0.075, "N 2p": 0.063}}, "structure": {"cell": {"a": 18.721, "b": 7.268, "c": 7.028}, "sites": [["La", "4b", 0.25, 0.1289, 0], ["La", "8c", 0.0153, 0.2431, 0.1407], ["La", "8c", 0.1416, 0.5639, 0.9205], ["Au", "8c", 0.1046, 0.5221, 0.3827], ["N", "4a", 0, 0, 0.3992], ["N", "4b", 0.25, 0.0754, 0.3445]], "relaxed_in": "r²SCAN+rVV10", "starting_structure": "a calculated one from the Alexandria database"}, "ground_state": {"method": "r²SCAN+rVV10", "program": "our DFT code", "energy_above_hull_meV_per_atom": 62, "magnetic_order": "none"}, "notes_on_the_results": {"notes": ["Within 1.5 eV of the Fermi level the density of states, per eV and atom and averaged over about 0.1 eV, is highest (1.18) at the upper end of that range. Within 1.5 eV of the Fermi level it is lowest (0.082) at the lower end of that range."]}, "run_times": {"this_property": ["Our DFT code, r²SCAN+rVV10 single point with density of states (18 atoms, 6×6×6 k-mesh, 10×10×10 k-mesh for the density of states): 2.2 min on 16 vCPUs (AMD EPYC)."]}}